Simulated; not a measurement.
{"material": "amorphous Sn₆₅Zn₂₂W₁₃ oxide", "family": "amorphous oxide semiconductors", "design": {"base": "Sn", "second": "Zn", "second_percent": 22, "third": "W", "third_percent": 13, "fourth": null, "fourth_percent": 0}, "nominal_atomic_percent": {"O": 65.64, "Sn": 22.34, "W": 4.47, "Zn": 7.56}, "method": "One cell of this glass, which learned potentials quenched from the melt and DFT then relaxed. One cell's values scatter about the glass's. Springs kept the hot anions from pairing. So fast a quench leaves more disorder than a real glass has, and the composition may really crystallise or unmix. VASP then calculated the cells in r²SCAN+rVV10 at one k-point, without spin. A cell counts as relaxed if no force is over 0.15 eV/Å. A learned potential proposes how the ions follow a strain or a field, and directions in which it slides are pinned. That can leave one cell's modulus a fifth too high. The moduli are Voigt's averages, an upper bound. Neighbours are counted within 1.32 times the cation's usual distance to its three nearest anions, and their means are over the cations. The mean bond length averages each kind of bond's median. The formation energy is from the elements' crystals and molecules, whose runs had their own cutoff and k-meshes, with no correction. The electrons' responses are plain r²SCAN's. ε∞ is from our DFT code, by perturbation theory on a 3×3×3 mesh, with the cells as VASP had relaxed them. The ions' part of κ is VASP's, with Born charges from a finite field at one k-point. The spectrum is VASP's, of independent electrons on a 3×3×3 mesh, with the empty bands raised by HSE06's shift. Tauc's line is fitted where α is 30,000 to 200,000 per cm, and no gap is given where it ends well below the cells' lowest transitions. The index is at 633 nm, from our DFT code's ε∞, with that spectrum's dispersion.", "check_against_measurements": {"summary": "Against measurements on dense films and bulk glasses of oxides and oxynitrides, this method's mean error, and its root-mean-square error in a change, were: density 1% low and 5% (45 cases); Young's modulus 18% low and 21% (29 cases); index 1% high and 3% (34 cases); dielectric constant κ 3% low and 37% (76 cases); Tauc gap 13% low and 23% (31 cases, and 1 with no value). Over amorphous materials of all sorts, they were 1% high and 2% for 50 bond lengths, and 1% high and 13% for 53 coordination numbers. No formation energy or thermal conductivity was compared. Those cases had ε∞ from VASP's finite field at one k-point, so the index and κ with our DFT code's ε∞ haven't been compared with measurements.", "properties": {"density": {"bar": "met", "least_change_taken_as_resolved": "12%"}, "Young's modulus": {"bar": "missed, with an error in a change of 21% (23% among films), against a bar of 11% and 64% for predicting no change", "least_change_taken_as_resolved": "26%"}, "refractive index": {"bar": "missed, with an error in a change of 4.1% among films, against a bar of 3.5% and 19% for predicting no change", "least_change_taken_as_resolved": "7%"}, "dielectric constant κ": {"bar": "missed, with an error in a change of 37% (45% among films), against a bar of 15% and 90% for predicting no change", "least_change_taken_as_resolved": "57%"}, "mean bond length": {"bar": "missed, with an error in a change of 2.7% among films, against a bar of 2% and 22% for predicting no change", "least_change_taken_as_resolved": "4%"}, "mean coordination number": {"bar": "missed, with an error in a change of 13% (15% among films), against a bar of 10% and 69% for predicting no change", "least_change_taken_as_resolved": "17%"}}}, "atoms_in_the_cell": {"O": 66, "Sn": 22, "W": 5, "Zn": 7}, "density_g_per_cm3": 6.461, "youngs_modulus_gpa": 94.466, "mean_coordination": 5.471, "mean_bond_length_angstrom": 2.028, "formation_energy_ev_per_atom": -1.796, "static_dielectric_constant": 16.537, "refractive_index": 2.105, "tauc_gap_ev": 3.18, "bulk_modulus_gpa": 83.428, "shear_modulus_gpa": 36.02, "electronic_dielectric_constant": 4.225, "hse06_gap_between_levels_at_gamma_ev": 2.889, "failures": [], "structure_from_the_learned_potential": {"cubic_cell_side_angstrom": 10.935, "positions_angstrom": {"O": [[9.38, 9.4, 9.693], [2.978, 8.932, 7.732], [5.961, 1.812, 8.26], [4.874, 7.933, 6.339], [8.273, 0.013, 7.528], [6.927, 9.062, 8.896], [8.106, 2.792, 7.538], [9.502, 4.392, 5.362], [7.946, 9.771, 4.38], [4.37, 6.274, 4.21], [0.579, 8.363, 8.564], [1.656, 7.256, 6.107], [3.229, 4.09, 4.566], [9.113, 7.189, 8.194], [7.204, 1.619, 5.317], [5.338, 9.76, 0.478], [4.926, 3.192, 6.019], [3.069, 2.52, 8.125], [1.982, 6.191, 9.178], [4.618, 7.369, 9.019], [0.026, 1.517, 0.779], [9.161, 6.461, 2.183], [5.467, 2.815, 10.443], [10.877, 0.475, 3.561], [3.328, 1.285, 10.601], [3.003, 1.543, 5.474], [9.445, 7.089, 5.094], [2.565, 10.883, 2.03], [6.343, 5.307, 5.897], [10.084, 1.513, 5.759], [7.472, 7.16, 10.914], [5.798, 10.512, 6.516], [1.168, 3.165, 6.05], [7.483, 8.44, 6.563], [2.169, 8.608, 10.934], [8.373, 3.196, 10.666], [6.564, 4.942, 0.98], [10.921, 5.217, 7.405], [10.911, 9.851, 1.112], [5.727, 1.356, 1.702], [4.464, 7.288, 0.961], [8.456, 1.651, 2.946], [4.042, 5.131, 10.569], [3.273, 4.994, 7.016], [1.121, 10.731, 9.758], [7.345, 0.316, 10.696], [2.48, 8.325, 2.775], [10.736, 8.299, 3.195], [8.096, 9.449, 1.774], [1.526, 9.998, 4.949], [1.114, 5.755, 3.916], [1.404, 0.262, 7.206], [10.071, 9.367, 6.669], [9.889, 5.074, 10.066], [10.026, 3.977, 1.512], [6.604, 5.2, 8.987], [4.453, 10.733, 8.968], [3.526, 3.229, 1.837], [1.692, 5.724, 1.465], [1.228, 2.629, 3.007], [5.015, 9.562, 3.564], [1.612, 3.293, 10.771], [10.779, 2.521, 8.612], [10.844, 7.391, 10.827], [5.963, 3.978, 3.397], [7.048, 7.246, 3.955]], "Sn": [[7.608, 9.218, 10.808], [10.027, 3.187, 6.924], [10.862, 6.442, 9.003], [1.045, 1.08, 5.273], [1.055, 9.799, 2.93], [5.473, 3.32, 1.524], [8.732, 8.178, 3.312], [7.052, 3.332, 9.172], [5.105, 9.112, 7.97], [6.161, 8.768, 4.928], [3.182, 6.869, 7.599], [1.177, 9.202, 6.791], [5.355, 0.718, 10.658], [10.527, 3.125, 10.458], [2.128, 1.824, 1.236], [8.565, 5.255, 0.725], [4.102, 9.132, 1.89], [10.245, 2.23, 2.519], [5.726, 6.261, 10.43], [10.932, 5.872, 5.51], [2.728, 6.631, 0.114], [2.612, 0.62, 8.758]], "W": [[6.937, 1.011, 6.931], [8.707, 8.878, 7.762], [0.416, 9.193, 10.465], [3.078, 3.199, 6.304], [5.1, 4.72, 4.765]], "Zn": [[2.603, 7.048, 4.215], [2.163, 4.379, 2.852], [8.794, 0.548, 4.595], [0.166, 6.584, 2.185], [7.479, 0.431, 1.862], [8.003, 5.863, 5.257], [3.302, 3.547, 9.827]]}}, "structure_relaxed_by_dft": {"cubic_cell_side_angstrom": 10.904, "positions_angstrom": {"O": [[9.348, 9.396, 9.656], [2.966, 8.915, 7.704], [5.95, 1.787, 8.287], [4.838, 7.899, 6.301], [8.205, 0.013, 7.468], [6.9, 9.054, 8.867], [8.057, 2.809, 7.494], [9.492, 4.348, 5.288], [7.905, 9.75, 4.353], [4.376, 6.223, 4.191], [0.559, 8.356, 8.531], [1.647, 7.224, 6.087], [3.255, 4.048, 4.558], [9.073, 7.176, 8.166], [7.195, 1.644, 5.275], [5.331, 9.73, 0.447], [4.946, 3.118, 6.017], [3.082, 2.512, 8.116], [1.97, 6.188, 9.114], [4.623, 7.355, 8.983], [0.021, 1.519, 0.811], [9.124, 6.437, 2.186], [5.455, 2.823, 10.45], [10.83, 0.459, 3.543], [3.323, 1.273, 10.584], [3.009, 1.516, 5.456], [9.411, 7.071, 5.105], [2.558, 10.851, 2.026], [6.333, 5.28, 5.95], [10.067, 1.506, 5.743], [7.462, 7.144, 10.881], [5.732, 10.504, 6.458], [1.184, 3.168, 6.062], [7.429, 8.43, 6.544], [2.161, 8.604, 10.881], [8.349, 3.184, 10.654], [6.54, 4.933, 1.018], [10.853, 5.192, 7.372], [10.859, 9.819, 1.117], [5.695, 1.317, 1.718], [4.446, 7.279, 0.956], [8.418, 1.672, 2.933], [4.022, 5.14, 10.505], [3.335, 4.981, 6.963], [1.102, 10.737, 9.749], [7.341, 0.336, 10.669], [2.475, 8.294, 2.763], [10.703, 8.26, 3.194], [8.075, 9.415, 1.774], [1.532, 9.962, 4.926], [1.124, 5.73, 3.895], [1.396, 0.263, 7.184], [10.035, 9.347, 6.626], [9.871, 5.063, 10.042], [10.002, 3.987, 1.531], [6.62, 5.195, 8.997], [4.428, 10.7, 8.935], [3.535, 3.226, 1.842], [1.696, 5.696, 1.444], [1.24, 2.613, 3.044], [5.002, 9.547, 3.516], [1.609, 3.277, 10.735], [10.723, 2.495, 8.595], [10.817, 7.373, 10.795], [6.014, 3.932, 3.441], [7.009, 7.219, 3.947]], "Sn": [[7.57, 9.206, 10.783], [9.988, 3.179, 6.899], [10.823, 6.428, 8.962], [1.053, 1.076, 5.242], [1.046, 9.759, 2.917], [5.491, 3.285, 1.572], [8.701, 8.144, 3.309], [7.034, 3.318, 9.159], [5.086, 9.094, 7.931], [6.121, 8.759, 4.901], [3.196, 6.85, 7.557], [1.173, 9.176, 6.762], [5.356, 0.728, 10.608], [10.498, 3.109, 10.443], [2.126, 1.827, 1.246], [8.535, 5.249, 0.716], [4.064, 9.131, 1.851], [10.212, 2.255, 2.546], [5.706, 6.256, 10.42], [10.898, 5.845, 5.474], [2.709, 6.627, 0.09], [2.598, 0.628, 8.741]], "W": [[6.878, 1.036, 6.881], [8.669, 8.871, 7.729], [0.382, 9.185, 10.421], [3.082, 3.176, 6.291], [5.115, 4.682, 4.791]], "Zn": [[2.62, 7.019, 4.198], [2.191, 4.373, 2.851], [8.78, 0.539, 4.577], [0.167, 6.549, 2.168], [7.437, 0.403, 1.905], [7.971, 5.826, 5.221], [3.324, 3.526, 9.819]]}}, "run_times": ["melt and quench on the learned potential PET-MAD-S 1.6, 6 runs (98 to 101 atoms): 2,464 to 4,513 s each on 16 vCPUs (AMD EPYC, Intel Xeon).", "r²SCAN response to a field in our DFT code, 4 runs (98 to 101 atoms): 29 to 32 s each on one H100."]}